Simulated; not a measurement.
{"formula": "CeAuSn", "space_group": "P6_3mc", "property": "electric field gradients and quadrupole couplings", "method": {"name": "r²SCAN", "program": "dft", "known_error": "These runs use the DFT code's usual PAW data, as the ground state did."}, "notes": ["The gradients are for atoms at rest. Vzz is the tensor's principal value of largest size. A coupling is the size of eQVzz/h, for the isotope's tabulated quadrupole moment Q (Stone, IAEA, INDC(NDS)-0833, 2021).", "Spin–orbit coupling is left out, which can move the gradients at and beside Ce, Au and Sn. In our tests it moved some heavy elements' by next to nothing, and Bi's in Bi₂Se₃ by over half.", "The gradients are those of the magnetic state, whose order, uneven filling of the orbitals or slight distortion can give a site a gradient or an asymmetry that the structure's symmetry forbids. Where it makes a site's atoms differ, the largest is given. An NQR line leaves out the hyperfine field of that order, which would split it.", "The remaining notes are on the crystal's structure and ground state.", "r²SCAN leaves the 4f electron of trivalent Ce at the Fermi level, which can make an insulator a metal. A partly filled 4f shell has several states in r²SCAN, and a calculation can end in one that is up to 0.1 eV per atom above the lowest.", "The ground state's two gaps alone don't show whether spin–orbit coupling has inverted the bands.", "In our tests on intermetallic compounds and pnictides of trivalent Ce, HSE06 closed so narrow a gap in about half, and widened it in most others. So the gap in r²SCAN can be too wide as well as too narrow, and the crystal may be a metal.", "r²SCAN can choose the wrong magnetic order, or give one to a crystal that really has none."], "caution": "The crystal's structure or ground state is in some doubt; see the notes after the results.", "values": {"sites": {"Ce": {"Vzz_1e21_V_per_m2": null}, "Au": {"Vzz_1e21_V_per_m2": 9.78, "asymmetry": 0.0, "Vzz_axis": "along c", "isotope": "197Au", "quadrupole_coupling_size_MHz": 129, "highest_NQR_line_MHz": 64.7}, "Sn": {"Vzz_1e21_V_per_m2": 6.3, "asymmetry": 0.0}}}, "structure": {"cell": {"a": 4.76, "c": 7.773}, "sites": [["Ce", "2a", 0, 0, 0], ["Au", "2b", "1/3", "2/3", 0.1907], ["Sn", "2b", "1/3", "2/3", 0.7768]], "relaxed_in": "r²SCAN", "starting_structure": "a measured one from the Crystallography Open Database"}, "ground_state": {"method": "r²SCAN", "program": "dft", "energy_above_hull_meV_per_atom": 0, "magnetic_order": "antiferromagnetic", "kind_of_order_is_decided_in_this_method": false}, "notes_on_the_results": {"notes": ["In 10²¹ V/m², Vzz comes out as −1.72 (asymmetry 0.03) at Ce. That isn't given as a value, since the f shell may be partly filled, and this calculation can't be relied on for which of its orbitals are filled.", "Among the atoms of Au, Vzz lies along 2 different directions.", "By Löwdin's projections in the DFT code, Au's d orbitals hold 9.58 electrons, and dxy + dx²−y² − (dxz + dyz)/2 − dz² is −0.07, with z along the axis of Vzz. These counts move charge from anions to cations, so they compare only between sites with like neighbours, and to about 0.03 electron. A positive imbalance makes Vzz more positive, but uneven p orbitals, which aren't counted, often outweigh it.", "The gradient at Au is less sure than the known error says. Those of linear gold(I) were 11 to 38% too small, and those of square-planar gold(III) up to 1.9 mm/s off, most of all where the measured one is near zero.", "The remaining notes are on the crystal's structure and ground state.", "The magnetic order is undecided, since the states that were compared may fill their orbitals differently."]}, "run_times": {"this_property": ["r²SCAN single point with electric field gradients (12 atoms, 128 k-points, spin-polarised): 2.5 min on 4 vCPUs (Intel Xeon).", "r²SCAN single point (12 atoms, 128 k-points, spin-polarised): 9.2 min on 4 vCPUs (AMD EPYC).", "Together these used 47 vCPU-minutes."]}}